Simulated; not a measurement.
{"formula": "Al", "space_group": "Fm-3m", "property": "dilute substitutional solute", "of": {"solute": "Ba"}, "method": {"name": "r²SCAN supercell, relaxed in a fixed cell and corrected for its strain", "program": "dft", "known_error": "In pure non-magnetic metals, plain r²SCAN missed 22 measured heats of solution by 0.13 eV on average and up to 0.5, 32 changes of volume by 0.6 Å³ and up to 3.8, with transition metals' the worst, and 18 bindings with a vacancy by 0.07 eV and up to 0.2, and all three heats at saturation were 0.3 to 0.7 eV too high."}, "notes": ["One atom of Ba took the place of one of Al in a supercell of 48 atoms that repeats every 9.8 Å, and the atoms were relaxed in the fixed cell.", "No site between the atoms was calculated. Each relaxation kept its starting symmetry, so a lower form with less would have been missed. Zero-point motion and the entropy of vibrations are left out."], "caution": "Some of these results are doubtful; see the notes after them.", "values": {"replaces": "Al", "heat_of_solution_from_its_element_eV": 2.84, "heat_of_solution_at_saturation_eV": 4.24, "change_of_volume_Å3_per_solute_atom": 32.2, "strongest_binding_with_a_neighbouring_vacancy_eV": 1.17}, "structure": {"cell": {"a": 3.993}, "sites": [["Al", "4a", 0, 0, 0]], "relaxed_in": "r²SCAN", "starting_structure": "a measured one from the Crystallography Open Database"}, "ground_state": {"method": "r²SCAN", "program": "dft", "energy_above_hull_meV_per_atom": 0, "magnetic_order": "none"}, "notes_on_the_results": {"notes": ["Its heat of solution is 2.84 eV, counted from bcc Ba (space group Im-3m). At saturation the heat is 4.24 eV, with a chemical potential, counted from the element at 0 K, of −1.40 eV for Ba, in equilibrium with solid BaAl₄ from the Materials Project. The higher that is, the less dissolves.", "Relaxing moves the nearest atoms: 12 Al by 0.19 Å outwards on average. By the cell's stress and the host's bulk modulus, each atom of Ba would swell the crystal by 32.2 Å³, or 202% of a mean atom's volume. For the fixed cell's strain, 0.25 eV has been taken off its energy there. For so large a misfit, larger cells changed the heats by up to 0.2 eV in our tests. No moment was put on the solute.", "Its binding energy with a vacancy of Al at 2.82 Å is 1.17 eV, so they attract. There the Ba moves 1.41 Å towards the empty site, which is 50% of the way. That is counted from the solute and the vacancy in cells of their own, with every cell corrected for its strain.", "The remaining notes are on the crystal's structure and ground state.", "Learned potentials relaxed some other structures of this formula and put them higher, and DFT didn't calculate them, so one may still be lower."]}, "run_times": {"this_property": ["Choice of a supercell: 5 s on 16 vCPUs (Intel Xeon).", "r²SCAN single point, 3 runs (1 atom, 10,080 k-points): 21 to 46 s each on 4 vCPUs (Intel Xeon), summing to 1.8 min.", "r²SCAN single point, 3 runs (210 k-points): from 58 s (48 atoms) to 71 s (47 atoms) on 16 vCPUs, summing to 3.2 min.", "r²SCAN relaxation in a fixed cell, 6 runs (3×3×3 k-mesh): from 11 s (48 atoms, 3 steps) to 42 s (47 atoms, 10 steps) on 16 vCPUs, summing to 2.1 min.", "Together these used 95 vCPU-minutes.", "Its runs, timed or not, include those on the perfect crystal, but not any shared ones behind its elements' energies and its competing phases."]}}